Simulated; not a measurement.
{"formula": "Ca3Ag5Ga6", "space_group": "Immm", "property": "Bader charges", "method": {"name": "r²SCAN, with Bader's analysis of the density", "program": "our DFT code", "known_error": "In our tests on over 100 crystals, our DFT code's and VASP's mean charges of an element differed by 0.01 e in the median, and by about 0.3 e at most, in perchlorates, where our DFT code's match a calculation with all the electrons."}, "notes": ["Sites are numbered by element in the order of the structure's list, and are given only where an element's atoms differ by 0.05 e or more.", "A Bader charge is not an oxidation state: in a salt it's usually smaller, and in an alloy it also counts how the atoms share the space.", "Our own script averages the atoms' charges, and gives any maximum of the density on a bond between two like atoms of a non-metal or metalloid to those atoms.", "Electrons between the atoms, as in an electride, count as an atom's unless the density has a maximum there."], "structure": {"cell": {"a": 4.298, "b": 9.997, "c": 13.069}, "sites": [["Ca", "2a", 0, 0, 0], ["Ca", "4i", 0, 0, 0.3055], ["Ag", "2d", 0.5, 0, 0.5], ["Ag", "8l", 0, 0.359, 0.3307], ["Ga", "4h", 0, 0.2053, 0.5], ["Ga", "8l", 0, 0.2862, 0.1275]], "relaxed_in": "r²SCAN", "starting_structure": "a calculated one from the Alexandria database"}, "values": {"mean_charges_e": {"Ca": 1.4, "Ag": -0.65, "Ga": -0.16}, "charges_of_unlike_sites_e": {"Ca1": 1.44, "Ca2": 1.38, "Ag1": -0.56, "Ag2": -0.67}, "mean_basin_volumes_Å3": {"Ca": 14.3, "Ag": 24.2, "Ga": 19.4}}, "ground_state": {"method": "r²SCAN", "program": "our DFT code", "energy_above_hull_meV_per_atom": 81, "magnetic_order": "none"}, "run_times": {"this_property": ["Our DFT code, r²SCAN single point with Bader charges (14 atoms, 324 k-points): 24 s on 16 vCPUs (Intel Xeon)."]}}